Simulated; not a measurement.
{"formula": "C6H6ONBr", "space_group": "P2_1", "property": "band gap", "method": {"name": "HSE06, without phonons or spin–orbit coupling, but for the values that name the coupling", "program": "dft", "known_error": "In our tests on crystals of molecules or rare-gas atoms, HSE06's gap was 2 to 4.6 eV narrower than our G₀W₀'s and 3.8 narrower than one measured band gap, though 0.3 above one edge of absorption."}, "notes": ["HSE06's band edges were sought on its k-mesh, at points where the ground state's bands lie at or near their edges, and where its own levels pointed to a narrower gap. So a place that symmetry doesn't fix is usually taken from those bands, and is only rough.", "Coordinates of k are in the reciprocal axes of the conventional cell."], "values": {"band_gap_eV": 4.76, "gap_type": "indirect", "valence_top_at": "zone-boundary point k = (0, 0, 0.5)", "conduction_bottom_at": "near k = (0.49, 0.28, −0.5)", "least_direct_gap_eV": 4.79, "least_direct_gap_at": "near k = (0.49, 0.28, −0.5)", "band_gap_with_spin_orbit_eV": 4.75}, "structure": {"cell": {"a": 3.865, "b": 8.901, "c": 9.002, "beta": 90.59}, "sites": [["C", "2a", 0.0235, 0, 0.3482], ["C", "2a", 0.0566, 0.6372, 0.8787], ["C", "2a", 0.1028, 0.5067, 0.7962], ["C", "2a", 0.1839, 0.6509, 0.0367], ["C", "2a", 0.1884, 0.1258, 0.4054], ["C", "2a", 0.2266, 0.2521, 0.3172], ["H", "2a", 0.0062, 0.3994, 0.5856], ["H", "2a", 0.0424, 0.1646, 0.892], ["H", "2a", 0.2393, 0.4123, 0.8448], ["H", "2a", 0.3375, 0.7541, 0.0454], ["H", "2a", 0.359, 0.3515, 0.3582], ["H", "2a", 0.2483, 0.4412, 0.1052], ["O", "2a", 0.3922, 0.5303, 0.0845], ["N", "2a", 0.1066, 0.2574, 0.1778], ["Br", "2a", 0.3631, 0.1228, 0.603]], "relaxed_in": "r²SCAN+rVV10", "starting_structure": "a measured one from the Crystallography Open Database"}, "ground_state": {"method": "r²SCAN+rVV10", "program": "dft", "energy_above_hull_meV_per_atom": 318, "band_gap_eV": 3.82, "magnetic_order": "none"}, "notes_on_the_results": {"notes": ["The gap with spin–orbit coupling is HSE06's, less the 0.01 eV that the coupling takes from the gap in r²SCAN on this structure.", "The remaining notes are on the crystal's structure and ground state.", "Its volume ends 7% smaller than in the measured structure from which it began. The calculation leaves out thermal and zero-point expansion.", "Another structure of this formula, in space group Pbca, made of separate C₆H₆ONBr molecules whose atoms are bonded differently, lies 35 meV per atom below the crystal."]}, "run_times": {"this_property": ["HSE06 single point with band energies (30 atoms, 20 k-points, bands at 8 k-points): 23 s on 16 vCPUs (AMD EPYC).", "r²SCAN single point (30 atoms, 32 k-points): 14 s on 4 vCPUs (AMD EPYC).", "r²SCAN single point (30 atoms, 120 k-points): 12 s on 16 vCPUs (AMD EPYC).", "r²SCAN single point with band energies, 3 runs (30 atoms, 32 k-points): from 10 s (bands at 15 k-points) to 14 s (bands at 86 k-points) on 16 vCPUs (AMD EPYC), summing to 36 s.", "r²SCAN+SOC single point with band energies (30 atoms, 32 k-points, with a search for the band edges over many further k-points): 47 s on 16 vCPUs (AMD EPYC).", "Together these used 32 vCPU-minutes.", "Of these, the runs added for a study of the band edges with spin–orbit coupling (methods run: r²SCAN, r²SCAN+SOC) used 26 vCPU-minutes.", "A calculation may also rest on runs that weren't added for it."]}}